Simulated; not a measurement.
{"formula": "LaY2Mg3RhIr2", "space_group": "Amm2", "property": "plasma frequency and Fermi velocity", "method": {"name": "r²SCAN", "program": "The DFT code and BoltzTraP2 26.3.1", "known_error": "In our tests on 28 metals, its plasma frequencies missed the measured ones by 13% in the median and were mostly too high, most of all in the magnets Fe and FeSn, at 1.7 and 2.6 times the measured."}, "notes": ["BoltzTraP2 interpolated the bands from 483 irreducible k-points. The sums over the Fermi surface are at 300 K, without spin–orbit coupling. The plasma frequency is Drude's, unscreened. All electrons are taken to have one mean free path λ, which isn't calculated. Correlations that make electrons heavier are left out."], "structure": {"cell": {"a": 4.088, "b": 12.667, "c": 7.343}, "sites": [["La", "2a", 0, 0, 0], ["Y", "4d", 0, 0.2063, 0.3755], ["Mg", "2b", 0.5, 0, 0.3458], ["Mg", "4e", 0.5, 0.1233, 0.6988], ["Rh", "2a", 0, 0, 0.5775], ["Ir", "4e", 0.5, 0.1698, 0.0799]], "relaxed_in": "r²SCAN", "starting_structure": "a calculated one from the Open Quantum Materials Database"}, "values": {"plasma_frequency_eV": 3.1, "rms_fermi_velocity_1e5_m_per_s": 3.86, "resistivity_times_mean_free_path_1e-16_ohm_m2": 21.7, "lowest_plasma_frequency_eV": 2.9, "highest_plasma_frequency_eV": 3.39, "resistivity_times_mean_free_path_along_best_axis_1e-16_ohm_m2": 18.7, "resistivity_times_mean_free_path_along_worst_axis_1e-16_ohm_m2": 24.0}, "ground_state": {"method": "r²SCAN", "program": "dft", "energy_above_hull_meV_per_atom": 13, "magnetic_order": "none"}, "notes_on_the_results": {"notes": ["The plasma frequency is 3.39 eV along a, 2.98 along c and 2.90 along b, with a root mean square of 3.10. On their own k-mesh, these sums have 0.52 states per eV and atom at the Fermi level.", "The resistivity times λ is 18.7 × 10⁻¹⁶ Ω m² along a, 23.4 along c and 24.0 along b, with a harmonic mean of 21.7."]}, "run_times": {"this_property": ["r²SCAN single point with band energies (9 atoms, 224 k-points, bands at 81 k-points): 30 s on 4 vCPUs (AMD EPYC).", "r²SCAN single point with band energies, 4 runs (9 atoms, 224 k-points): from 13 s (bands at 195 k-points) to 25 s (bands at 320 k-points) on 16 vCPUs (AMD EPYC), summing to 82 s.", "BoltzTraP2, band interpolation and Boltzmann transport, 3 runs (9 atoms, 6 bands): from 4 s (81 irreducible k-points) to 5 s (483 irreducible k-points) on 4 vCPUs (Intel Xeon), summing to 13 s.", "Together these used 25 vCPU-minutes."]}}